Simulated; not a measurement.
{"formula": "Rb3PaNp3S8", "space_group": "R-3m", "property": "electric field gradients and quadrupole couplings", "method": {"name": "r²SCAN+rVV10", "program": "dft", "known_error": "In our tests on 74 crystals, none a known magnet or with a U, 83 quadrupole couplings lay typically 10% from the measured ones, but small ones can be far off, and in four salts with nearly degenerate d orbitals Fe's Mössbauer splittings were mostly 1.6 to 3 times too large."}, "notes": ["The gradients are for atoms at rest. Vzz is the tensor's principal value of largest size. A coupling is the size of eQVzz/h, for the isotope's tabulated quadrupole moment Q (Stone, IAEA, INDC(NDS)-0833, 2021). A site's number counts its element's sites in the structure's order.", "Spin–orbit coupling is left out, which can move the gradients at and beside Pa and Np. In our tests it moved some heavy elements' by next to nothing, and Bi's in Bi₂Se₃ by over half.", "The gradients are those of the magnetic state, whose order, uneven filling of the orbitals or slight distortion can give a site a gradient or an asymmetry that the structure's symmetry forbids. Where it makes a site's atoms differ, the largest is given. An NQR line leaves out the hyperfine field of that order, which would split it.", "The remaining notes are on the crystal's structure and ground state.", "Few compounds of Pa have been made, so a missing competing phase is likelier than usual.", "A partly filled 5f shell has several states in r²SCAN, and a calculation can end in one that is up to 0.1 eV per atom above the lowest, with another gap and another ranking of the magnetic orders.", "The ground state's moments on protactinium and neptunium are the spins alone, without the orbital moments that spin–orbit coupling brings. The real moments on protactinium and neptunium, and their order, may be quite different, or they may vanish.", "r²SCAN puts the filled 5f levels of protactinium and neptunium too high and the empty ones too low, so the real gap may be much wider than r²SCAN's.", "r²SCAN+rVV10 can choose the wrong magnetic order, or give one to a crystal that really has none."], "caution": "Some of these results are doubtful; see the notes after them.", "values": {"sites": {"Rb": {"Vzz_1e21_V_per_m2": -5.34, "asymmetry": 0.39, "Vzz_axis": "along c", "isotope": "87Rb", "quadrupole_coupling_size_MHz": 17.2, "highest_NQR_line_MHz": 8.83}, "Pa": {"Vzz_1e21_V_per_m2": null}, "Np": {"Vzz_1e21_V_per_m2": null}, "S1": {"Vzz_1e21_V_per_m2": 1.11, "asymmetry": 0.0, "isotope": "33S", "quadrupole_coupling_size_MHz": 1.87, "highest_NQR_line_MHz": 0.935}, "S2": {"Vzz_1e21_V_per_m2": 0.81, "asymmetry": 0.95, "isotope": "33S", "quadrupole_coupling_size_MHz": 1.35, "highest_NQR_line_MHz": 0.772}}}, "structure": {"cell": {"a": 8.267, "c": 23.036}, "sites": [["Rb", "9d", 0.5, 0, 0.5], ["Pa", "3a", 0, 0, 0], ["Np", "9e", 0.5, 0, 0], ["S", "6c", 0, 0, 0.2684], ["S", "18h", 0.1627, 0.8373, 0.0636]], "relaxed_in": "r²SCAN+rVV10", "starting_structure": "a calculated one from the Alexandria database"}, "ground_state": {"method": "r²SCAN+rVV10", "program": "dft", "energy_above_hull_meV_per_atom": 12, "magnetic_order": "ferromagnetic", "kind_of_order_is_decided_in_this_method": false}, "notes_on_the_results": {"notes": ["In 10²¹ V/m², Vzz comes out as +12.9 (asymmetry 0.00) at Pa and +19.8 (asymmetry 0.13) at Np. That isn't given as a value, since the f shell may be partly filled, and this calculation can't be relied on for which of its orbitals are filled.", "Where the asymmetry is near 1, Vzz's sign and axis say little.", "The remaining notes are on the crystal's structure and ground state.", "The magnetic order is undecided, since the lowest states are too close to rank with confidence.", "The gap depends on the order: in r²SCAN+rVV10 and on the same k-points, another state, with opposed spins and no net moment, has a gap that is 0.12 eV wider."]}, "run_times": {"this_property": ["r²SCAN+rVV10 single point with electric field gradients (15 atoms, 98 k-points, spin-polarised): 5.9 min on 16 vCPUs (Intel Xeon)."]}}